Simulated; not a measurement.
{"formula": "ScMg", "space_group": "P4/nmm", "property": "magnetic ground state among collinear orders", "method": {"name": "r²SCAN", "program": "dft", "known_error": "On metals with no moment on V to Ni or in an f shell in our tests, it told rightly whether a magnet has a net moment or is an antiferromagnet in 4 of 7, gave moments to 7 of 18 that have no magnetic order, and made weak magnets' moments several times too large. Its competing phases and elements may have used any of our builds. Put on one zero, their energies agreed within 0.13 meV per atom in nine of ten, but about one magnetic run in fifty ended in another state."}, "notes": ["The moments are spins alone, and a site's is that within a sphere whose radius is about 0.4 of its atom's shortest bond."], "caution": "Some of these results are doubtful; see the notes after them.", "structure": {"origin_choice": 2, "cell": {"a": 3.256, "c": 8.949}, "sites": [["Sc", "2c", 0.25, 0.25, 0.1261], ["Mg", "2c", 0.25, 0.25, 0.6185]], "relaxed_in": "r²SCAN", "starting_structure": "a calculated one from the Alexandria database"}, "values": {"magnetic_order": "ferromagnetic", "kind_of_order_is_decided_in_this_method": false, "net_moment_μB_per_formula_unit": 0.48, "magnetisation_T": 0.12, "site_moments_μB": {"Sc": 0.34}, "spin_polarisation_at_fermi_level_percent": -33, "list_of_orders": [{"order": "parallel spins", "energy_meV_per_magnetic_atom": 0}, {"order": "spins opposed in none of the Sc–Sc pairs at 3.22 Å and all at 7.10 Å", "energy_meV_per_magnetic_atom": 1.0}, {"order": "spins opposed in 1/4 of the Sc–Sc pairs at 3.22 Å and 1/4 at 7.10 Å (0.2 μB on Sc)", "energy_meV_per_magnetic_atom": 7.3}, {"order": "no moments", "energy_meV_per_magnetic_atom": 21}]}, "ground_state": {"method": "r²SCAN", "program": "dft", "energy_above_hull_meV_per_atom": 0}, "notes_on_the_results": {"notes": ["By their coarse meshes of k-points, the list's energies can be several meV off.", "The polarisation is averaged over about 0.1 eV, and is negative since it favours the minority spin.", "The magnetic order is undecided, since the lowest states are too close to rank with confidence. One of them has opposed spins and no net moment, and the values are for another. DFT often gives a metal weak moments that the real one lacks, so this one's may not be real.", "This is the lowest state found from eight collinear starts. The list's distances and energies, per Sc, are from rougher runs with fewer k-points, on the structure relaxed from parallel spins. With the full k-points, and relaxed only where that promised a gain, the best other state lies 1.4 meV per Sc higher."]}}